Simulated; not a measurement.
{"formula": "FeB4", "space_group": "Pnnm", "property": "surface energy and work function", "of": {"face": "(0 1 0)", "terminations": ["half a plane of B, with B at 0.32 Å and B at 0.97 Å beneath it as cut", "half a plane of B, with Fe at 0.67 Å beneath it as cut"]}, "method": {"name": "r²SCAN on a slab", "program": "dft", "known_error": "In our r²SCAN tests on four faces of Fe and Ni, work functions were 0.25 to 1.0 eV too low, and Fe's mean surface energy matched measurement; other magnets' are untested."}, "notes": ["The slab was started in the crystal's magnetic order, and no other was tried at the face.", "The surface stress is rough: in our test on one face of a metal, it went from 0.8 to 1.9 N/m with the mesh and the thickness.", "The cut leaves half of one plane on each side, and a face that ends in a whole plane can have very different values.", "The cut breaks 40.6 Fe–B (1.99 to 2.24 Å) and 25.9 B–B (1.70 to 1.98 Å) bonds per nm², for the two new faces together.", "The slab's two sides differ, so its energy and stress are their means, and any pair of numbers is in the order of the terminations.", "The slab is bare and stoichiometric. A learned potential (PET-OMat) chose its cut and starting positions, from which r²SCAN relaxed it, with its middle held. A reconstruction may have been missed, and no other thickness was tried.", "The remaining notes are on the crystal's structure and ground state.", "The measured crystal that matches it was made under high pressure, and may be only metastable at normal pressure.", "r²SCAN puts the magnetic metals Cr, Fe and Co too low in energy beside many of their compounds, so one that has been made can seem unstable, most of all where that element is among its competing phases."], "caution": "Some of these results are doubtful; see the notes after them.", "structure": {"cell": {"a": 4.515, "b": 5.251, "c": 2.997}, "sites": [["Fe", "2a", 0, 0, 0], ["B", "4g", 0.1618, 0.3731, 0], ["B", "4g", 0.2478, 0.6874, 0]], "relaxed_in": "r²SCAN", "starting_structure": "a measured one from the Crystallography Open Database", "slab": {"atoms": 40, "thickness_A": 10.5, "surface_cell": {"a": 4.52, "b": 5.99, "gamma": 90.0}}}, "values": {"mean_surface_energy_J_per_m2": 3.41, "work_function_eV": [6.03, 3.75], "mean_tensile_surface_stress_averaged_over_directions_N_per_m": 6.9, "outer_atoms_move_out_from_slab_middle_A": [{"B": 0.04}, {"B": -0.85}]}, "ground_state": {"method": "r²SCAN", "program": "dft", "energy_above_hull_meV_per_atom": 14, "magnetic_order": "ferromagnetic", "kind_of_order_is_decided_in_this_method": false}, "notes_on_the_results": {"notes": ["Relaxing forms new B–B bonds of 1.78 Å in place of severed ones.", "It moves B atoms by up to 1.8 Å, so the values are of a face that has rearranged, and may no longer end as it was cut.", "Another cut of this face gives 3.42 J/m², as the mean of its two sides.", "Another cut of this face gives 3.29 J/m².", "The remaining notes are on the crystal's structure and ground state.", "The magnetic order is undecided, since the lowest states are too close to rank with confidence. DFT often gives a metal weak moments that the real one lacks, so this one's may not be real."]}, "run_times": {"this_property": ["The learned potential PET-OMat, first guess at the structure, which DFT may not use (10 atoms): 6 s on 4 vCPUs (AMD EPYC).", "The learned potential PET-OMat, screening and relaxations of candidate slabs, 3 runs (at most 96 atoms): from 63 s (1 face) to 3.2 min (13 faces) on 16 vCPUs (AMD EPYC), summing to 5.3 min.", "r²SCAN relaxation in a fixed cell, 8 runs (spin-polarised, cell with vacuum): from 3.3 min (40 atoms, 52 k-points, 7 steps) to 17 min (60 atoms, 52 k-points, 6 steps) on 16 vCPUs, summing to 75 min.", "r²SCAN single point, 15 runs: from 14 s (10 atoms, 2,860 k-points) to 9.5 min (50 atoms, 110 k-points, spin-polarised, cell with vacuum) on 16 vCPUs, summing to 46 min.", "r²SCAN relaxation in a fixed cell, with its SCF unconverged (20 atoms, 104 k-points, spin-polarised, cell with vacuum): 3.4 min on 16 vCPUs (Intel Xeon).", "Together these used 35 vCPU-hours.", "These runs were for 7 cuts of its faces together."]}}